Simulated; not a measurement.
{"title": "On Ni(111) with an adatom, one Ni atom takes 1 CH₃COO", "sort": "ligands on a metal's adatom", "process": "A model of a step in thermal atomic layer etching. Materials and reagents are varied systematically, so this pair needn't be a known or workable etch.", "surface": "Ni(111) with an adatom. The reacting atom is the added Ni. It starts with 3 Ni as neighbours.", "notation": "Each energy is that of its equation's right side less the left, so it's negative where energy is released. What isn't in square brackets is a gas.", "series": [{"series": "On metals with an adatom, a metal atom takes 1 CH₃COO", "what_changes": "the surface", "here": "Ni(111) with an adatom"}, {"series": "On a face-centred cubic metal's (111) face with an adatom, a metal atom takes 1 CH₃COO", "what_changes": "the metal", "here": "Ni"}, {"series": "On Ni(111) with an adatom, one Ni atom takes 1 of an anionic ligand", "what_changes": "the ligand", "here": "CH₃COO"}, {"series": "On Ni(111) with an adatom, one Ni atom takes one CH₃COO after another", "what_changes": "their number", "here": 1}], "method": {"slab": "The slab was cut from the crystal at r²SCAN+rVV10's lattice, with 3 atomic layers, of which the lowest is held at the bulk's places. One further atom sits where the crystal would go on. For this record DFT relaxed all but the 25 held atoms of the slab's 76 (Ni₇₆), in a periodic cell of 12.25 by 12.25 Å at 60° (1.30 nm²) that is 25 Å high.", "dft": "Plane-wave PAW DFT in our DFT code, with a cutoff of 570 eV (around which the plane waves fade out), a 3×3 mesh of k-points centred on Γ, Gaussian smearing of 0.1 eV and a dipole correction. Each gas is one molecule in a box, at the same cutoff. Structures were converged on r²SCAN+rVV10's own forces, to 0.03 eV/Å unless a doubt says otherwise, by our optimiser, in which a learned potential only chooses the next point. Each energy is then a single point with a search for lower electronic states, magnetic ones included. That search keeps the metal's magnetic order.", "search": "Each changed surface was searched with the potential PET-MAD-S 1.6, learned from r²SCAN without spin, with D3(BJ) added, in 144 relaxations from random starts, short hot dynamics and ligands placed anew. The lowest forms were then annealed and ranked again by a second learned potential, for further starts. Only forms in which every ligand is whole and bonded to the reacting atom, and no other metal atom has moved by over 1.6 Å, were counted. Each ligand also had to be no more than 0.3 Å further from the adatom than from the terrace. Molecules' shapes and spins were searched with the learned potential OrbMol-v2. DFT relaxed the lowest one or few of each, and its own lowest is given. A lower form may exist.", "crystal": "The bulk crystal is Ni in the space group Fm-3m, relaxed in r²SCAN+rVV10, with a 23×23×23 mesh of k-points."}, "known_errors": ["This sort of step hasn't been checked against measurements on surfaces.", "A search with twice the effort and another seed led DFT to a form of one of the changed surfaces over 0.1 eV lower in 11 of 46 repeated cases (by up to 1.33 eV). Those repeats were made without any deeper search. On halides, slabs with 1.5 to 2.1 times the atoms changed 12 cases' energies by 0.076 eV on average (2.1% of their mean size), and by at most 0.22. VASP, on the same structures and where it found the same total moments, changed 26 cases' energies by 0.035 eV on average (1.3% of their mean size), and by at most 0.18. A finer k-mesh changed 24 cases' energies by 0.007 eV on average (0.2% of their mean size), and by at most 0.08.", "Molecules and crystals passed our check of the changes between like cases, against measured or tabulated enthalpies, which include the vibrations that these energies lack. r²SCAN+rVV10's mean errors, with their shares of the enthalpies' mean size, were 0.17 eV (5%) for 19 sublimations of halides, 0.10 eV (9%) for 13 gaseous dimers and adducts, 0.31 eV (33%) for 9 gas reactions that each exchange two to four F for Cl (half of it from InF₃ alone) and 0.33 eV (35%) for 4 reactions that form gaseous acetylacetonates. In the first two groups its values mostly lie above the enthalpies. On r²SCAN+rVV10's structures the four shares were 4, 8, 50 and 52% in HSE06-D3(BJ); 11, 10, 39 and 46% in rev-vdW-DF2; 43, 42, 41 and 53% in RPBE; 4, 5, 35 and 24% in ωB97M-V.", "Energies are electronic ones, extrapolated to no smearing, with no zero-point, thermal or entropy terms and no spin–orbit coupling. They hold for this slab and coverage, and the slab's size wasn't varied for this case.", "These are differences between minima. No barrier was calculated, nor any decomposition of the ligands, and each gas is the one written molecule, though some would condense or form larger ones."], "values": [{"quantity": "energy to take up the last ligand from its acid", "definition": "[the starting surface] + CH₃COOH → [the surface with 1 CH₃COO on its Ni atom] + 0.5 H₂", "eV": {"r²SCAN+rVV10": -1.72, "rev-vdW-DF2": -1.28, "RPBE": -0.61}}, {"quantity": "energy for the atom to leave with its ligands", "definition": "[the surface with 1 CH₃COO on its Ni atom] → [the surface without its Ni atom] + Ni(CH₃COO)", "eV": {"r²SCAN+rVV10": 3.74, "rev-vdW-DF2": 3.48, "RPBE": 2.47}, "agreement": "The 2 methods with dispersion agree on the sign, and span 0.26 eV, or 7% of r²SCAN+rVV10's value. RPBE, without dispersion, has the same sign as r²SCAN+rVV10."}, {"quantity": "energy of the whole removal from this site", "definition": "[the starting surface] + CH₃COOH → [the surface without its Ni atom] + Ni(CH₃COO) + 0.5 H₂", "eV": {"r²SCAN+rVV10": 2.02, "rev-vdW-DF2": 2.21, "RPBE": 1.86}, "agreement": "The 2 methods with dispersion agree on the sign, and span 0.19 eV, or 9% of r²SCAN+rVV10's value. RPBE, without dispersion, has the same sign as r²SCAN+rVV10."}, {"quantity": "energy of the whole removal from the bulk crystal", "definition": "[one Ni atom's share of the bulk crystal] + CH₃COOH → Ni(CH₃COO) + 0.5 H₂", "eV": {"r²SCAN+rVV10": 3.32, "rev-vdW-DF2": 3.35, "RPBE": 2.86}, "agreement": "The 2 methods with dispersion agree on the sign, and span 0.03 eV, or 1% of r²SCAN+rVV10's value. RPBE, without dispersion, has the same sign as r²SCAN+rVV10."}], "states": {"about": "All of these are r²SCAN+rVV10's, unless a key names another method. An atom's number is its place in the cell, and a bonded neighbour is any atom within about 1.3 times the sum of the covalent radii. Atoms' moments are Hirshfeld's. Where a molecule has no bound empty level, its LUMO is a state of its box. A d band's centre is taken from 10 eV below the Fermi level to 5 eV above. The dipole is the whole cell's, and is positive where its positive end is on top. Numbers differ from state to state. Positions are those of the reacting atom, its ligands and their bonded neighbours, or of the atoms around a vacancy, with the vacuum along +z.", "each": [{"state": "the starting surface", "formula": "Ni₇₆", "bonded_neighbours_Å": {"Ni76": "Ni68 2.29, Ni63 2.29, Ni64 2.29"}, "bonds_that_tie_it_to_the_surface_Å": {"Ni76": [2.29, 2.29, 2.29]}, "bader_charges_e": {"Ni76": 0.11}, "moments_muB": {"cell": 57.76, "Ni76": 0.97}, "work_function_eV": 4.6, "d_band_centres_from_the_fermi_level_eV": {"Ni76": -1.44}, "cell's_moment_by_method_muB": {"r²SCAN+rVV10": 57.8, "rev-vdW-DF2": 52.6, "RPBE": 52.8}, "dipole_e_Å": 0.22, "positions_Å": "Ni63 7.34 4.24 9.96; Ni64 9.81 4.24 9.96; Ni68 8.58 6.38 9.96; Ni76 8.57 4.95 11.76"}, {"state": "the surface with 1 CH₃COO on its Ni atom", "formula": "Ni₇₆C₂H₃O₂", "other_starts_relaxed_by_dft_lie_higher_by_eV": [0.0, 0.0, 0.01], "bonded_neighbours_Å": {"Ni76": "O80 1.85, Ni63 2.27, Ni64 2.27, Ni68 2.42"}, "bonds_that_tie_it_to_the_surface_Å": {"Ni76": [2.27, 2.27, 2.42]}, "ligands'_bonds_to_metal_atoms_Å": ["CH₃COO: O77–Ni59 1.94, O80–Ni76 1.85"], "rise_from_its_starting_place_Å": 0.01, "bader_charges_e": {"Ni76": 0.41, "O77": -1.25, "O80": -1.22, "sum over the ligands": -0.65}, "moments_muB": {"cell": 57.74, "Ni76": 0.96, "O77": 0.03, "O80": 0.04}, "work_function_eV": 4.47, "d_band_centres_from_the_fermi_level_eV": {"Ni76": -1.56}, "cell's_moment_by_method_muB": {"r²SCAN+rVV10": 57.7, "rev-vdW-DF2": 52.2, "RPBE": 52.5}, "dipole_e_Å": 0.32, "positions_Å": "Ni59 8.58 2.13 10.13; Ni63 7.33 4.25 9.93; Ni64 9.82 4.26 9.93; Ni68 8.58 6.38 9.99; Ni76 8.58 4.75 11.76; O77 8.58 1.65 12.01; C78 8.59 2.30 13.09; C79 8.64 1.51 14.36; O80 8.59 3.57 13.19; H81 9.62 1.04 14.44; H82 8.47 2.14 15.23; H83 7.90 0.70 14.32"}, {"state": "CH₃COOH", "formula": "C₂H₄O₂", "bonded_neighbours_Å": {"H1": "O2 0.97"}, "bader_charges_e": {"H1": 0.59, "O5": -1.23}}, {"state": "H₂", "formula": "H₂", "bonded_neighbours_Å": {"H1": "H2 0.74"}, "bader_charges_e": {"H1": 0.0, "H2": 0.0}}, {"state": "the surface without its Ni atom", "formula": "Ni₇₅", "moments_muB": {"cell": 57.36}, "work_function_eV": 4.89, "dipole_e_Å": 0.0}, {"state": "Ni(CH₃COO)", "formula": "NiC₂H₃O₂", "other_starts_relaxed_by_dft_lie_higher_by_eV": [0.0], "bonded_neighbours_Å": {"Ni1": "O2 1.95, O5 1.96, C3 2.27"}, "bader_charges_e": {"Ni1": 0.62, "O2": -1.2, "O5": -1.2}, "moments_muB": {"molecule": 1.0, "Ni1": 0.9}, "homo_lumo_gap_eV": {"r²SCAN+rVV10": 1.55}, "positions_Å": "Ni1 9.82 9.25 9.54; O2 9.36 7.87 8.23; C3 8.18 8.33 8.26; C4 7.11 7.76 7.39; O5 7.93 9.32 9.03; H6 7.16 8.25 6.42; H7 7.28 6.69 7.24; H8 6.13 7.94 7.82"}]}, "run_times": ["r²SCAN+rVV10 relaxation in our DFT code, with the learned potential PET-MAD choosing the steps, 6 runs (75 to 83 atoms): 393 to 2,164 s each on 32 vCPUs (AMD EPYC, Intel Xeon).", "r²SCAN+rVV10 single point in our DFT code, with a search for lower electronic states, 6 runs (75 to 83 atoms): 410 to 1,857 s each on 32 vCPUs (AMD EPYC, Intel Xeon).", "rev-vdW-DF2 single point in our DFT code, with a search for lower electronic states, 3 runs (75 to 83 atoms): 137 to 566 s each on 32 vCPUs (AMD EPYC, Intel Xeon).", "RPBE single point in our DFT code, with a search for lower electronic states, 3 runs (75 to 83 atoms): 139 to 222 s each on 32 vCPUs (AMD EPYC).", "search for low forms with the learned potential PET-MAD and D3(BJ), 2 runs (75 to 83 atoms): 1,162 to 1,270 s each on 16 vCPUs (AMD EPYC, Intel Xeon).", "anneals by molecular dynamics, and relaxations with a learned potential, and not DFT, 2 runs (75 to 83 atoms): 121 to 129 s each on one shared H100.", "search for a molecule's low forms with the learned potential OrbMol-v2, 3 runs (2 to 8 atoms): 14 to 21 s each on 8 vCPUs (AMD EPYC, Intel Xeon).", "r²SCAN+rVV10 relaxation of a molecule in our DFT code, with the learned potential OrbMol-v2 choosing the steps, 4 runs (2 to 8 atoms): 10 to 201 s each on 16 vCPUs (AMD EPYC, Intel Xeon).", "r²SCAN+rVV10 single point of a molecule in our DFT code, with a search for lower electronic states, 4 runs (2 to 8 atoms): 37 to 117 s each on 8 vCPUs (AMD EPYC).", "rev-vdW-DF2 single point of a molecule in our DFT code, with a search for lower electronic states, 3 runs (2 to 8 atoms): 16 to 62 s each on 8 vCPUs (AMD EPYC, AMD EPYC 9755).", "RPBE single point of a molecule in our DFT code, with a search for lower electronic states, 3 runs (2 to 8 atoms): 8 to 63 s each on 8 vCPUs (AMD EPYC, Intel Xeon).", "r²SCAN+rVV10 single point of the bulk crystal in our DFT code, with a search for lower electronic states (1 atoms): 4 s on 16 vCPUs (AMD EPYC).", "rev-vdW-DF2 single point of the bulk crystal in our DFT code, with a search for lower electronic states (1 atoms): 5 s on 16 vCPUs (AMD EPYC).", "RPBE single point of the bulk crystal in our DFT code, with a search for lower electronic states (1 atoms): 5 s on 16 vCPUs (AMD EPYC)."]}